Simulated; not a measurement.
{"title": "On bare monoclinic HfO₂(-111), SF₄ hands one F to one Hf atom, while the rest of it bonds to an O atom", "sort": "barrier of a ligand's transfer to an oxide", "process": "A model of a step in thermal atomic layer etching. Materials and reagents are varied systematically, so this pair needn't be a known or workable etch.", "equation": "O* + SF₄ → O–SF₃* + F*", "notation": "A star marks what is bound to the surface. Each gas is the one written molecule, though some would condense or form dimers, as those of Al and Ga do strongly.", "surface": "bare monoclinic HfO₂(-111). The reacting atom is one of the top Hf atoms, chosen for its low coordination. It starts with 6 O as neighbours. Only paths that hand the ligand to that atom were searched.", "series": [{"series": "On oxides, SF₄ hands one F to a metal atom, while the rest of it bonds to an O atom", "what_changes": "the surface", "here": "bare monoclinic HfO₂(-111)"}, {"series": "On bare monoclinic HfO₂(-111), a reagent hands one F to one Hf atom, while the rest of it bonds to an O atom", "what_changes": "the reagent", "here": "SF₄"}, {"series": "On bare monoclinic HfO₂(-111), MF₄ hands one F to one Hf atom, while the rest of it bonds to an O atom", "what_changes": "the central atom M", "here": "S"}], "method": {"slab": "The slab was cut from the bulk crystal, with 3 trilayers, of which the lowest is held. Its back is bare and relaxed. For this record DFT relaxed all but the 36 held atoms of the slab's 108 (Hf₃₆O₇₂), in a periodic cell of 11.87 by 12.09 Å at 114° (1.31 nm²) that is 25 Å high.", "dft": "Plane-wave PAW DFT, with a cutoff of 570 eV (around which the plane waves fade out), the Γ point alone, Gaussian smearing of 0.02 eV and a dipole correction. Each gas is one molecule in a box, at the same cutoff. Structures were converged on r²SCAN+rVV10's own forces, to 0.03 eV/Å unless a doubt says otherwise, by our optimiser, in which a learned potential only chooses the next point. Each energy is then a single point with a search for lower electronic states, magnetic ones included. The values in HSE06-D3(BJ), rev-vdW-DF2, RPBE and ωB97M-V are such single points on r²SCAN+rVV10's structures, and not those methods' own minima or saddles. RPBE has no dispersion term, so can put a state that dispersion binds, as it does a large adsorbed molecule, far too high.", "search": "Paths were searched with the potential PET-MAD (PET-MAD-S 1.6, learned from r²SCAN without spin), with D3(BJ) added. From 32 choices of reacting atoms it relaxed 160 poses with the bonds half made, tried to climb from 32 of them to saddles, and drove the bonds from 20 other starts, and found 5 paths, repeats included. The choices were of these sorts: S goes to a bridging O of the same Hf atom; S goes to a bridging O that isn't bonded to that Hf atom. One of the lowest paths was then tried in DFT. A lower path, or another reaction altogether, may exist. Any barrier between the gas and the path's start wasn't searched for in DFT.", "zero_point_terms": "They are harmonic, from the vibrations of 13 atoms at and around the reacting bonds, with all the others held."}, "known_errors": ["This sort of step hasn't been checked against measurements on surfaces.", "A search with twice the effort and another seed led DFT to a highest saddle or a product over 0.1 eV lower in 8 of 28 repeated cases (by up to 1.19 eV), and to another sort of outcome in 3. On bare oxides alone, it found a lower one in 4 of 7. A finer k-mesh changed 14 cases' energies by 0.003 eV on average (0.4% of their mean size), and by at most 0.01.", "Molecules and crystals passed our check of the changes between like cases, against measured or tabulated enthalpies, which include the vibrations that these energies lack. r²SCAN+rVV10's mean errors, with their shares of the enthalpies' mean size, were 0.17 eV (5%) for 19 sublimations of halides, 0.10 eV (9%) for 13 gaseous dimers and adducts, 0.31 eV (33%) for 9 gas reactions that each exchange two to four F for Cl (half of it from InF₃ alone) and 0.33 eV (35%) for 4 reactions that form gaseous acetylacetonates. In the first two groups its values mostly lie above the enthalpies. On r²SCAN+rVV10's structures the four shares were 4, 8, 50 and 52% in HSE06-D3(BJ); 11, 10, 39 and 46% in rev-vdW-DF2; 43, 42, 41 and 53% in RPBE; 4, 5, 35 and 24% in ωB97M-V.", "Energies are electronic ones, extrapolated to no smearing, with no zero-point, thermal or entropy terms and no spin–orbit coupling. They hold for this slab and coverage, and the slab's size wasn't varied for this case.", "Products in which the halogen has also taken the site of one of the surface's O weren't sought, so the series leave out the few that turned up. "], "doubts": ["Some of these results are doubtful; see the notes after them."], "reacting_bonds": {"site_and_mechanism": "S goes to a bridging O of the same Hf atom", "bonds_to_form": ["F111–Hf99", "S109–O106"], "bonds_to_break": ["S109–F111"], "bonds_free_to_break_or_stay": ["O106–Hf99"]}, "outcome": "No barrier was found along this path. DFT followed it downhill to the reacted state. It starts 0.31 eV below the reactants apart, with the gas's nearest atom 3.3 Å from one of the surface's.", "values": [{"quantity": "barrier from the path's start to its end", "definition": "No saddle was found, in r²SCAN+rVV10. The other methods didn't test that.", "eV": {"r²SCAN+rVV10": 0.0}}, {"quantity": "reaction energy", "definition": "The energy of the path's end less that of the reactants apart. It's negative where the step releases energy. The product is the minimum in which this path ends, and may not be the lowest.", "eV": {"r²SCAN+rVV10": -1.92, "HSE06-D3(BJ)": -1.88, "rev-vdW-DF2": -1.63, "RPBE": -0.81, "ωB97M-V": -1.91}, "agreement": "The slab's 4 methods with dispersion agree on the sign, and span 0.29 eV, or 15% of r²SCAN+rVV10's value. RPBE, without dispersion, has the same sign as r²SCAN+rVV10.", "zero_point_term_to_add_eV": {"r²SCAN+rVV10": 0.02}}, {"quantity": "reaction energy to the lowest product found", "definition": "The same equation's energy, to a product that DFT relaxed from a given start, which came from a separate calculation of how this gas splits on this face. No path to that product is given. This case's series take this value. Its route or site: S goes to a bridging O of the same Hf atom. In it Hf99 is bonded to O96, O106, O75, O105, O78, F112, O102 and S109; O102 is bonded to S109, Hf92, Hf99 and Hf89; S109 is bonded to O102, F111, F112, F113, Hf99 and Hf92; F110 is bonded to Hf89. In that product the ligand is mainly on another metal atom than the reacting one.", "eV": {"r²SCAN+rVV10": -3.08, "HSE06-D3(BJ)": -2.86, "rev-vdW-DF2": -2.61, "RPBE": -1.42, "ωB97M-V": -2.91}, "agreement": "The slab's 4 methods with dispersion agree on the sign, and span 0.47 eV, or 15% of r²SCAN+rVV10's value. RPBE, without dispersion, has the same sign as r²SCAN+rVV10."}], "states": {"about": "All of these are r²SCAN+rVV10's, unless a key names another method. An atom's number is its place in the cell, and a bonded neighbour is any atom within about 1.3 times the sum of the covalent radii, which at a saddle can be a mere contact. Energies count from the surface before the step, with any arriving gas far away. A slab's gap and edges are those of the whole thin slab at its k-points, surface states and underside included, so they aren't the material's own. Where a molecule has no bound empty level, its LUMO is a state of its box. The dipole is the whole cell's, and is positive where its positive end is on top.", "in_order": [{"state": "the surface before the step", "is": "a minimum", "lengths_Å": {"O106–Hf99": 1.97}, "bonded_neighbours_Å": {"Hf99": "O106 1.97, O75 1.99, O96 2.11, O78 2.24, O102 2.25, O105 2.26", "O106": "Hf82 1.97, Hf99 1.97"}, "bader_charges_e": {"Hf99": 2.69, "O106": -1.25}, "gap_eV": {"r²SCAN+rVV10": 4.56, "HSE06-D3(BJ)": 5.67}, "band_edges_from_the_vacuum_eV": {"r²SCAN+rVV10": {"highest_filled": -6.86, "lowest_empty": -2.3}, "HSE06-D3(BJ)": {"highest_filled": -7.54, "lowest_empty": -1.87}}, "dipole_e_Å": 0.0}, {"state": "the arriving gas", "is": "a molecule of SF₄", "lengths_Å": {"S109–F111": 1.66}, "bonded_neighbours_Å": {"S109": "F112 1.56, F113 1.56, F111 1.66, F110 1.66", "F111": "S109 1.66"}, "bader_charges_e": {"S109": 2.69, "F111": -0.66}, "homo_lumo_gap_eV": {"r²SCAN+rVV10": 5.68, "HSE06-D3(BJ)": 7.03}}, {"state": "the path's start", "is": "no minimum, but the point from which DFT's free relaxation began, as the potential's search placed it", "energy_eV": -0.31, "lengths_Å": {"F111–Hf99": 3.5, "S109–O106": 3.35, "S109–F111": 1.68, "O106–Hf99": 1.98}}, {"state": "the path's end", "is": "a minimum", "energy_eV": -1.92, "lengths_Å": {"F111–Hf99": 1.95, "S109–O106": 1.7, "S109–F111": 2.57, "O106–Hf99": 2.25}, "bonded_neighbours_Å": {"Hf99": "F111 1.95, O96 2.10, O75 2.14, O78 2.17, O105 2.18, O106 2.25, O102 2.30", "O106": "S109 1.70, Hf82 2.13, Hf99 2.25", "S109": "F110 1.58, F112 1.58, F113 1.70, O106 1.70", "F111": "Hf99 1.95"}, "bader_charges_e": {"Hf99": 2.77, "O106": -1.26, "S109": 2.55, "F111": -0.72, "sum over the atoms from the gas": -0.21}, "gap_eV": {"r²SCAN+rVV10": 4.52, "HSE06-D3(BJ)": 5.67}, "dipole_e_Å": -0.58}]}, "structures": {"about": "Positions in Å of the reacting groups and the atoms that hold them, with the vacuum along +z. The minima and saddles are r²SCAN+rVV10's. The slab is periodic in its plane, so two bonded atoms may be printed a cell apart.", "the path's start": "O75 -0.27 2.71 12.31; O78 -3.05 3.57 12.63; Hf82 1.40 1.78 13.36; O96 0.09 5.15 13.86; Hf99 -1.20 3.47 13.90; O102 -2.40 1.60 14.23; O105 -2.34 5.36 14.33; O106 0.33 2.60 14.81; S109 -0.06 3.56 17.99; F110 1.40 3.65 18.77; F111 -1.61 3.37 17.38; F112 -0.06 2.03 18.29; F113 -0.72 4.11 19.30", "the path's end": "O75 -0.24 2.63 12.38; O78 -3.03 3.57 12.66; Hf82 1.48 1.70 13.22; O96 0.08 5.11 13.86; Hf99 -1.32 3.55 13.99; O102 -2.38 1.51 14.11; O105 -2.36 5.45 14.24; O106 0.48 2.55 14.90; S109 0.40 2.33 16.59; F110 1.80 1.60 16.56; F111 -1.80 3.45 15.88; F112 -0.52 1.06 16.38; F113 0.35 1.93 18.24"}, "notes_on_the_results": {"doubts": ["Off the path, the search met a minimum at -1.01 eV in r²SCAN+rVV10, in which bonds have already changed (Hf90–S109, Hf92–F110 and O95–S109 formed, and S109–F110 parted). So there may be an easier way, and no value counts from it."]}, "run_times": ["search for a molecule's low forms with the learned potential OrbMol-v2 (5 atoms): 15 s on 8 vCPUs (AMD EPYC).", "search for the step's paths with the learned potential PET-MAD and D3(BJ) (113 atoms): 4,896 s on 16 vCPUs (AMD EPYC).", "r²SCAN+rVV10 relaxation, with the learned potential PET-MAD choosing the steps, 8 runs (108 to 113 atoms): 38 to 221 s each on 16 vCPUs (AMD EPYC, AMD EPYC 9755, Intel Xeon).", "r²SCAN+rVV10 single point, with a search for lower electronic states, 10 runs (108 to 113 atoms): 108 to 855 s each on 16 vCPUs (AMD EPYC, AMD EPYC 9755, Intel Xeon).", "r²SCAN+rVV10 relaxation of a molecule in the DFT code, with the learned potential PET-MAD choosing the steps (5 atoms): 18 s on 8 vCPUs (AMD EPYC).", "r²SCAN+rVV10 single point of a molecule in the DFT code, with a search for lower electronic states (5 atoms): 20 s on 8 vCPUs (AMD EPYC).", "r²SCAN+rVV10 search for saddles and their ends in the DFT code, with the learned potential PET-MAD choosing the steps (113 atoms): 419 s on 16 vCPUs (Intel Xeon).", "search for the lowest product with the learned potential PET-MAD and D3(BJ) (113 atoms): 313 s on 16 vCPUs (Intel Xeon).", "rev-vdW-DF2 single point, with a search for lower electronic states, 3 runs (108 to 113 atoms): 56 to 117 s each on 16 vCPUs (AMD EPYC, AMD EPYC 9755).", "RPBE single point, with a search for lower electronic states, 3 runs (108 to 113 atoms): 41 to 78 s each on 16 vCPUs (AMD EPYC, AMD EPYC 9755).", "HSE06-D3(BJ) single point, with a search for lower electronic states (113 atoms): 975 s on 16 vCPUs (AMD EPYC 9755).", "ωB97M-V single point, with a search for lower electronic states (113 atoms): 2,544 s on 16 vCPUs (Intel Xeon).", "rev-vdW-DF2 single point of a molecule in the DFT code, with a search for lower electronic states (5 atoms): 12 s on 8 vCPUs (AMD EPYC).", "RPBE single point of a molecule in the DFT code, with a search for lower electronic states (5 atoms): 6 s on 8 vCPUs (AMD EPYC).", "HSE06-D3(BJ) single point of a molecule in the DFT code, with a search for lower electronic states (5 atoms): 25 s on 8 vCPUs (AMD EPYC).", "ωB97M-V single point of a molecule in the DFT code, with a search for lower electronic states (5 atoms): 76 s on 8 vCPUs (AMD EPYC).", "HSE06-D3(BJ) single point, with a search for lower electronic states, 2 runs (108 to 113 atoms): 23 to 24 s each on one H100.", "ωB97M-V single point, with a search for lower electronic states (108 atoms): 42 s on one H200.", "rev-vdW-DF2 single points on 2 structures in the DFT code, with a search for lower electronic states (113 atoms): 174 s on 16 vCPUs (AMD EPYC).", "RPBE single points on 2 structures in the DFT code, with a search for lower electronic states (113 atoms): 142 s on 16 vCPUs (AMD EPYC).", "HSE06-D3(BJ) single points on 2 structures in the DFT code, with a search for lower electronic states (113 atoms): 40 s on one H200.", "ωB97M-V single points on 2 structures in the DFT code, with a search for lower electronic states (113 atoms): 97 s on one H200.", "r²SCAN+rVV10 force constants by finite differences in the DFT code, 3 runs (108 to 113 atoms): 394 to 1,003 s each on 16 vCPUs (AMD EPYC).", "r²SCAN+rVV10 force constants by finite differences in the DFT code (5 atoms): 120 s on 8 vCPUs (AMD EPYC).", "ωB97M-V single point, with a search for lower electronic states (113 atoms): 58 s on one H100."]}